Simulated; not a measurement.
{"formula": "CoNi2Pt", "space_group": "I4/mmm", "property": "orbital make-up of the electronic states", "method": {"name": "r²SCAN, with Löwdin's projections of the states", "program": "our DFT code", "known_error": "In our tests on 61 crystals, our DFT code and VASP agreed within 0.05 eV on a centre and 1 point on a share nine times in ten, but another choice of orbitals often changes a share by 10 to 60% of itself, and typically moves a centre by 0.1 eV, or by 0.3 for an early metal's d and 0.7 for a metal's p."}, "notes": ["Our DFT code projects the states on free atoms' orbitals, made orthogonal by Löwdin's method, and our own script averages over energy, so counts and shares are approximate.", "A shell's centre is the mean energy of the middle 80% of its filled states, over all its element's atoms, and its marks are the means around their 10% and 90% points. Its count includes its share of the bonds, so a formally empty shell has one too.", "Energies are from the Fermi level, and states are counted down to −12 eV. A shell may have gaps between its marks, so its centre is a mean and needn't be a level. Weight in a distant band can pull a mark far out, and the centre too.", "Densities of states are of both spins, and are converged to about 5%, except beside narrow peaks and in dips. Those at the Fermi level are averaged over about 0.1 eV, so beside a steep edge they take in its tail.", "The rest of the states lies in shells that aren't named, such as most elements' outer s, or in no orbital, as between the atoms. Most metals' empty p shells aren't projected on, so their neighbours' counts and shares take in part of that weight.", "These states are calculated without spin–orbit coupling, which would split Pt 5d.", "The remaining notes are on the crystal's structure and ground state.", "r²SCAN puts the magnetic metals Cr, Fe and Co too low in energy beside many of their compounds, so one that has been made can seem unstable, most of all where that element is among its competing phases.", "r²SCAN can give a metal moments that are too large, or that the real one lacks, and can choose the wrong order."], "caution": "The crystal's structure or ground state is in some doubt; see the notes after the results.", "values": {"filled_shells": {"Co 3d": {"electrons_per_atom": 7.7, "centre_eV": -2.7, "lower_mark_eV": -5.2, "upper_mark_eV": -0.6}, "Ni 3d": {"electrons_per_atom": 8.8, "centre_eV": -2.28, "lower_mark_eV": -4.6, "upper_mark_eV": -0.9}, "Pt 5d": {"electrons_per_atom": 9.0, "centre_eV": -4.15, "lower_mark_eV": -5.9, "upper_mark_eV": -1.2}}, "states_at_the_fermi_level_per_eV_per_atom": 1.05, "mean_states_per_eV_per_atom_in_ranges_from_the_fermi_level": {"−1.5 to 0 eV": 1.45, "−0.3 to 0 eV": 0.95, "0 to 0.3 eV": 1.12, "0 to 1.5 eV": 0.81}, "shares_at_the_fermi_level_percent": {"Ni 3d": 48, "Co 3d": 27, "Pt 5d": 16, "the rest": 9}, "states_at_the_fermi_level_per_eV_per_atom_of_its_element": {"Co 3d": 1.12, "Ni 3d": 1.01, "Pt 5d": 0.68}}, "structure": {"cell": {"a": 3.62, "c": 7.29}, "sites": [["Co", "2a", 0, 0, 0], ["Ni", "4d", 0, 0.5, 0.25], ["Pt", "2b", 0, 0, 0.5]], "relaxed_in": "r²SCAN", "starting_structure": "a calculated one from the Alexandria database"}, "ground_state": {"method": "r²SCAN", "program": "our DFT code", "energy_above_hull_meV_per_atom": 34, "magnetic_order": "ferromagnetic"}, "notes_on_the_results": {"notes": ["Within 1.5 eV of the Fermi level the density of states, per eV and atom and averaged over about 0.1 eV, is highest (2.49) at −1.15 eV. Within 1.5 eV of the Fermi level it is lowest (0.32) at the upper end of that range.", "The remaining notes are on the crystal's structure and ground state.", "Another structure of this formula, one from Alexandria in space group I-4m2, lies 16 meV per atom below the crystal."]}, "run_times": {"this_property": ["Our DFT code, r²SCAN single point with density of states (4 atoms, 11×11×11 k-mesh, 20×20×20 k-mesh for the density of states, spin-polarised): 35 s on 16 vCPUs (Intel Xeon)."]}}